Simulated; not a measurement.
{"formula": "Hf2PdGa", "space_group": "Amm2", "property": "orbital make-up of the electronic states", "method": {"name": "r²SCAN, with Löwdin's projections of the states", "program": "our DFT code", "known_error": "In our tests on 61 crystals, our DFT code and VASP agreed within 0.05 eV on a centre and 1 point on a share nine times in ten, but another choice of orbitals often changes a share by 10 to 60% of itself, and typically moves a centre by 0.1 eV, or by 0.3 for an early metal's d and 0.7 for a metal's p."}, "notes": ["Our DFT code projects the states on free atoms' orbitals, made orthogonal by Löwdin's method, and our own script averages over energy, so counts and shares are approximate.", "A shell's centre is the mean energy of the middle 80% of its filled states, over all its element's atoms, and its marks are the means around their 10% and 90% points. Its count includes its share of the bonds, so a formally empty shell has one too.", "Energies are from the Fermi level, and states are counted down to −12 eV, or −17 for Hf 5d, Ga 4s and Ga 4p. A shell may have gaps between its marks, so its centre is a mean and needn't be a level. Weight in a distant band can pull a mark far out, and the centre too.", "Densities of states are of both spins, and are converged to about 5%, except beside narrow peaks and in dips. Those at the Fermi level are averaged over about 0.1 eV, so beside a steep edge they take in its tail.", "The rest of the states lies in shells that aren't named, such as most elements' outer s, or in no orbital, as between the atoms. Most metals' empty p shells aren't projected on, so their neighbours' counts and shares take in part of that weight.", "These states are calculated without spin–orbit coupling, which would split Hf 5d."], "structure": {"cell": {"a": 4.204, "b": 3.351, "c": 10.478}, "sites": [["Hf", "2a", 0, 0, 0], ["Hf", "2b", 0.5, 0, 0.3086], ["Pd", "2a", 0, 0, 0.7292], ["Ga", "2b", 0.5, 0, 0.5757]], "relaxed_in": "r²SCAN", "starting_structure": "a calculated one from the Alexandria database"}, "values": {"filled_shells": {"Hf 5d": {"electrons_per_atom": 2.9, "centre_eV": -2.19, "lower_mark_eV": -5.4, "upper_mark_eV": -0.3}, "Pd 4d": {"electrons_per_atom": 9.1, "centre_eV": -4.06, "lower_mark_eV": -5.0, "upper_mark_eV": -2.6}, "Ga 4s": {"electrons_per_atom": 1.1, "centre_eV": -6.97, "lower_mark_eV": -8.8, "upper_mark_eV": -2.8}, "Ga 4p": {"electrons_per_atom": 2.5, "centre_eV": -2.78, "lower_mark_eV": -5.8, "upper_mark_eV": -0.6}}, "states_at_the_fermi_level_per_eV_per_atom": 0.79, "mean_states_per_eV_per_atom_in_ranges_from_the_fermi_level": {"−1.5 to 0 eV": 0.67, "−0.3 to 0 eV": 0.74, "0 to 0.3 eV": 0.76, "0 to 1.5 eV": 0.68}, "shares_at_the_fermi_level_percent": {"Hf 5d": 72, "Pd 4d": 10, "Ga 4p": 8, "Ga 4s": 1, "the rest": 9}, "states_at_the_fermi_level_per_eV_per_atom_of_its_element": {"Hf 5d": 1.13, "Pd 4d": 0.32, "Ga 4s": 0.021, "Ga 4p": 0.26}}, "ground_state": {"method": "r²SCAN", "program": "our DFT code", "energy_above_hull_meV_per_atom": 54, "magnetic_order": "none"}, "notes_on_the_results": {"notes": ["Within 1.5 eV of the Fermi level the density of states, per eV and atom and averaged over about 0.1 eV, is highest (0.93) at −0.90 eV. Within 1.5 eV of the Fermi level it is lowest (0.46) at −1.35 eV."]}, "run_times": {"this_property": ["Our DFT code, r²SCAN single point with density of states (4 atoms, 1,089 k-points, 7,056-point k-mesh for the density of states): 36 s on 16 vCPUs (AMD EPYC)."]}}